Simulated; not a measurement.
{"formula": "ScZrIn3", "space_group": "P2_1/c", "property": "electric field gradients and quadrupole couplings", "method": {"name": "r²SCAN", "program": "dft", "known_error": "In our tests on 74 crystals, 83 quadrupole couplings of various elements lay typically 10% from the measured ones, and within 25% four times in five, though small ones can be far off."}, "notes": ["The gradients are for atoms at rest. Vzz is the tensor's principal value of largest size. A coupling is the size of eQVzz/h, for the isotope's tabulated quadrupole moment Q (Stone, IAEA, INDC(NDS)-0833, 2021). A site's number counts its element's sites in the structure's order.", "Spin–orbit coupling is left out, which can move the gradients at and beside In. In our tests it moved some heavy elements' by next to nothing, and Bi's in Bi₂Se₃ by over half."], "caution": "Some of these results are doubtful; see the notes after them.", "values": {"sites": {"Sc": {"Vzz_1e21_V_per_m2": -1.28, "asymmetry": 0.5, "isotope": "45Sc", "quadrupole_coupling_size_MHz": 6.81, "highest_NQR_line_MHz": 1.42}, "Zr": {"Vzz_1e21_V_per_m2": 4.31, "asymmetry": 0.26, "isotope": "91Zr", "quadrupole_coupling_size_MHz": 18.3, "highest_NQR_line_MHz": 5.43}, "In1": {"Vzz_1e21_V_per_m2": 10.4, "asymmetry": 0.74, "Vzz_axis": "at 86° to its shortest bond (to Sc)", "isotope": "115In", "quadrupole_coupling_size_MHz": 194, "highest_NQR_line_MHz": 30.9}, "In2": {"Vzz_1e21_V_per_m2": -17.1, "asymmetry": 0.52, "Vzz_axis": "at 27° to its shortest bond (to Zr)", "isotope": "115In", "quadrupole_coupling_size_MHz": 319, "highest_NQR_line_MHz": 52.0}, "In3": {"Vzz_1e21_V_per_m2": 15.3, "asymmetry": 0.83, "Vzz_axis": "at 82° to its shortest bond (to Zr)", "isotope": "115In", "quadrupole_coupling_size_MHz": 286, "highest_NQR_line_MHz": 44.9}}}, "structure": {"cell": {"a": 7.714, "b": 6.186, "c": 10.844, "beta": 118.91}, "sites": [["Sc", "4e", 0.1123, 0.1189, 0.1614], ["Zr", "4e", 0.3114, 0.6238, 0.9829], ["In", "4e", 0.091, 0.6232, 0.1593], ["In", "4e", 0.2991, 0.1187, 0.9536], ["In", "4e", 0.4885, 0.6449, 0.7624]], "relaxed_in": "r²SCAN", "starting_structure": "a calculated one from the Alexandria database"}, "ground_state": {"method": "r²SCAN", "program": "dft", "energy_above_hull_meV_per_atom": 57, "magnetic_order": "none"}, "notes_on_the_results": {"notes": ["By Löwdin's projections, In1's p orbital along the axis of Vzz holds 0.67 electrons, and the two across it 0.84 each on average; In2's p orbital along the axis of Vzz holds 0.94 electrons, and the two across it 0.68 each on average; In3's p orbital along the axis of Vzz holds 0.58 electrons, and the two across it 0.81 each on average. These counts move charge from anions to cations, so they compare only between sites with like neighbours, and to about 0.03 electron. In our tests such counts followed large changes of a gradient, but not always those of about 10%.", "At Sc and Zr, a coarser mesh of k-points may change the gradient by up to a quarter, or by 0.04 × 10²¹ V/m² where it is small.", "Where the asymmetry is near 1, Vzz's sign and axis say little."]}, "run_times": {"this_property": ["r²SCAN single point with electric field gradients, 2 runs (20 atoms): 31 s (200 k-points) and 60 s (420 k-points) on 16 vCPUs (Intel Xeon).", "r²SCAN single point (20 atoms, 200 k-points): 43 s on 16 vCPUs (Intel Xeon).", "Together these used 36 vCPU-minutes."]}}